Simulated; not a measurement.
{"property": "core-level binding energies and their shifts (XPS)", "molecule": "TiCp(OMe)3", "molecule_name": "(cyclopentadienyl)trimethoxotitanium", "structure_from": "One conformer of a single free molecule, which r²SCAN+rVV10 in our DFT code relaxed from the learned potential OrbMol's. Some such vapours are largely dimers, and some of these compounds may never have been made.", "series": ["Core levels of compounds of Ti, as free molecules, changing the ligands"], "definition": "A binding energy is the energy that takes one electron out of that atom's core shell, with the other electrons relaxed and the nuclei held, as in the main line of an X-ray photoelectron spectrum (XPS). It counts from the vacuum level. A shift is this line less the other, so that a positive one is a higher binding energy. Its initial-state part is the change in the depth of the shell's Kohn–Sham level without a hole, and its final-state part is the rest, which is negative where the hole is better screened. Satellites, multiplets and vibrations are left out.", "method": "Plane-wave PAW DFT in VASP 6.6.1, in r²SCAN, HSE06, RPBE and PBEsol, all on that one structure, with a cutoff of 450 eV, real-space projectors, Gaussian smearing of 0.05 eV and a cube 17 Å wide, with the Coulomb kernel cut off. The PAW files are Ti_sv, C, H and O. Each energy is the difference of two self-consistent total energies, with and without the hole (ΔSCF). The hole is spherical and has no spin, and the rest of the core is frozen. The runs have no spin. The electron leaves the molecule. With a hole the bands' fillings are held, with few or no empty bands, so VASP's warnings of too few bands and of their order are expected. The energy is minimised until a step gains under 3 meV, or for at most 40 steps (twice, if those still gain over 30), in PBEsol from the ground state's orbitals, and then in each other functional from the last one's. That aims at the state which grows out of the ground state, though where the hole pulls an empty level down, electrons can drift into it. Charges are Bader's, from critic2, and count the hole's own. They're only a rough guide to a shift, since a hole makes its atom's basin swell, and the border between two atoms of one element moves easily.", "scale": "The calculation gives only differences, so each functional is made to match one measured line of each element, which no shift depends on: Ti 2p3/2 at 453.8 eV from the Fermi level in titanium (as given by the X-Ray Data Booklet), with HSE06 made to match r²SCAN on TiCl4 gas instead; C 1s at 290.84 eV in CH4 gas (as given by Wang and Chong, 2025); O 1s at 539.9 eV in H2O gas (as given by Ozaki et al., 2016). ", "known_errors": "Our lab check was on free molecules. r²SCAN missed 90 measured shifts between two gases or two atoms of one by 0.14 eV on average, or 7% of their mean size (HSE06 by 0.16 eV, RPBE by 0.21 eV and PBEsol by 0.17 eV), and by 0.8 at most, and had the right sign in 86 of the 86 of 0.2 eV or more. That met our own marks. A transition metal's own line in a compound is less sure: r²SCAN missed 6 measured shifts of Ti, Cr, Fe and Co between gases by 0.45 eV on average, or 18% (HSE06 by 0.30 eV). The scale of Ti is set in a metallic crystal, and carries over to other materials less well. On such scales r²SCAN's binding energies of gases were off from measurements by -0.1 to +0.1 eV for Sn, -1.2 to -0.3 eV for Ti, -1.1 to -0.3 eV for Cr, +0.3 to +0.4 eV for Fe and +0.2 to +0.9 eV for Co (at most 0.3%), and no other element was tested. A distance between such a line and another element's has that error too, and shifts between like compounds should be surer. On the molecules by which we chose the PAW files, r²SCAN's shifts differed on average from those of all-electron PySCF, whose whole core relaxes, by 0.09 eV for Ti (3%; 3 molecules; 0.10 eV in the final-state part alone), 0.05 eV for C (1%; 10 molecules; 0.03 eV in the final-state part alone) and 0.03 eV for O (2%; 8 molecules; 0.05 eV in the final-state part alone). A line also depends on its structure: bonds 0.02 Å shorter moved one molecule's Hf 4f by 0.22 eV.", "lines": [{"line": "Ti 2p3/2", "atom": "Ti1", "which_is": "Ti bonded to 3 O and 5 C", "atoms_like_it_with_itself": 1, "bond_lengths_ang": {"O": [1.81, 1.82, 1.83], "C": [2.38, 2.38, 2.38, 2.41, 2.41]}, "binding_energy_eV": {"r²SCAN": 462.14, "HSE06": 462.17, "RPBE": 461.9, "PBEsol": 461.88}, "shifts": [{"from": "free TiCl4's Ti bonded to 4 Cl", "eV": {"r²SCAN": -2.82, "HSE06": -2.78, "RPBE": -2.7, "PBEsol": -2.67}, "initial-state_part_in_r²SCAN_eV": -2.61, "final-state_part_in_r²SCAN_eV": -0.21}], "in_r²SCAN": {"bader_charge_without_and_with_the_hole_e": [2.12, 1.86]}}, {"line": "C 1s", "atom": "C2", "which_is": "C bonded to H, 2 C and Ti", "atoms_like_it_with_itself": 5, "bond_lengths_ang": {"H": [1.08], "C": [1.41, 1.42], "Ti": [2.41]}, "binding_energy_eV": {"r²SCAN": 290.24, "HSE06": 290.37, "RPBE": 290.12, "PBEsol": 290.3}, "shifts": [{"from": "free CH4's C bonded to 4 H", "eV": {"r²SCAN": -0.6, "HSE06": -0.47, "RPBE": -0.72, "PBEsol": -0.54}, "initial-state_part_in_r²SCAN_eV": 0.99, "final-state_part_in_r²SCAN_eV": -1.59}], "in_r²SCAN": {"bader_charge_without_and_with_the_hole_e": [-0.16, -1.28]}}, {"line": "C 1s", "atom": "C3", "which_is": "C bonded to 3 H and O", "atoms_like_it_with_itself": 3, "bond_lengths_ang": {"H": [1.09, 1.1, 1.1], "O": [1.39]}, "binding_energy_eV": {"r²SCAN": 291.78, "HSE06": 291.8, "RPBE": 291.67, "PBEsol": 291.74}, "shifts": [{"from": "free CH4's C bonded to 4 H", "eV": {"r²SCAN": 0.94, "HSE06": 0.96, "RPBE": 0.83, "PBEsol": 0.9}, "initial-state_part_in_r²SCAN_eV": 1.68, "final-state_part_in_r²SCAN_eV": -0.74}], "in_r²SCAN": {"bader_charge_without_and_with_the_hole_e": [0.56, -0.5], "range_of_the_like_atoms'_initial-state_shifts_from_this_one_eV": [-0.14, 0.04]}}, {"line": "O 1s", "atom": "O4", "which_is": "O bonded to C and Ti", "atoms_like_it_with_itself": 3, "bond_lengths_ang": {"C": [1.39], "Ti": [1.82]}, "binding_energy_eV": {"r²SCAN": 536.55, "HSE06": 536.51, "RPBE": 536.44, "PBEsol": 536.68}, "shifts": [{"from": "free H2O's O bonded to 2 H", "eV": {"r²SCAN": -3.35, "HSE06": -3.39, "RPBE": -3.46, "PBEsol": -3.22}, "initial-state_part_in_r²SCAN_eV": -0.62, "final-state_part_in_r²SCAN_eV": -2.73}], "in_r²SCAN": {"bader_charge_without_and_with_the_hole_e": [-1.16, -0.69], "range_of_the_like_atoms'_initial-state_shifts_from_this_one_eV": [-0.21, 0.0]}}], "agreement_of_the_functionals": {"shifts_whose_sign_they_agree_on": 4, "shifts_whose_sign_they_disagree_on": 0, "their_mean_span": "0.19 eV, or 10% of the shifts' mean size"}, "structure": {"about": "In Å. The atoms with lines are numbered.", "atoms": ["Ti1 0.00 0.00 0.00", "C2 -2.02 -1.14 -0.63", "C3 -0.07 0.11 -3.08", "O4 1.25 -1.15 0.65", "C -2.12 0.49 0.98", "C -1.64 -0.69 1.58", "C -1.60 -1.70 0.59", "C -2.34 0.23 -0.39", "H -2.23 1.45 1.46", "H -1.35 -0.80 2.61", "H -1.25 -2.71 0.73", "H -2.06 -1.64 -1.58", "H -2.66 0.94 -1.13", "O 0.36 0.20 -1.76", "H 0.32 0.95 -3.66", "H -1.17 0.14 -3.15", "H 0.28 -0.82 -3.54", "C 0.78 2.01 2.03", "O 0.53 1.59 0.73", "H -0.15 2.07 2.62", "H 1.24 3.00 2.02", "H 1.46 1.32 2.55", "C 1.53 -2.31 1.36", "H 2.52 -2.24 1.81", "H 0.80 -2.47 2.17", "H 1.51 -3.19 0.71"]}, "run_times": ["the ground state of a molecule in VASP, in PBEsol and then RPBE and then r²SCAN and then HSE06 (26 atoms): 282 s on 16 vCPUs (AMD EPYC).", "a core hole of a molecule in VASP, in PBEsol and then RPBE and then r²SCAN and then HSE06, 4 runs (26 atoms): 229 to 301 s each on 16 vCPUs (AMD EPYC, Intel Xeon)."]}